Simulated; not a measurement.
{"formula": "Np2Se5", "space_group": "P4_2/nmc", "property": "magnetic ground state among collinear orders", "method": {"name": "r²SCAN", "program": "dft", "known_error": "On compounds of Ce, Yb and the actinides in our tests, it told rightly whether a magnet has a net moment or is an antiferromagnet in 29 of 41, and gave moments to 30 of 43 that have no magnetic order."}, "notes": ["The moments are spins alone, and a site's is that within a sphere whose radius is about 0.4 of its atom's shortest bond.", "A label such as Se1 counts that element's sites, in the structure's order.", "The values with spin–orbit coupling rest on a further run, with no atom moved and the spins started along c. All the others leave it out. A small change in an actinide's spin doesn't show that the coupling matters little.", "The polarisation is averaged over about 0.1 eV.", "A partly filled 5f shell has several states in r²SCAN, and a calculation can end in one that is up to 0.1 eV per atom above the lowest, with another gap and another ranking of the magnetic orders.", "The moments on neptunium are the spins alone, without the orbital moment, which opposes the spin and is usually as large or larger. The real moments on neptunium, and their order, may be quite different, or they may vanish.", "r²SCAN puts the filled 5f levels of neptunium too high and the empty ones too low, which can close a gap, and then makes its magnetic order and spin polarisation unreliable.", "r²SCAN can give a metal moments that are too large, or that the real one lacks, and can choose the wrong order."], "caution": "Some of these results are doubtful; see the notes after them.", "structure": {"origin_choice": 2, "cell": {"a": 5.489, "c": 10.925}, "sites": [["Np", "4d", 0.25, 0.25, 0.1493], ["Se", "2a", 0.75, 0.25, 0.75], ["Se", "8g", 0.25, 0.508, 0.8969]], "relaxed_in": "r²SCAN", "starting_structure": "a measured one from the Crystallography Open Database"}, "values": {"magnetic_order": "ferromagnetic", "kind_of_order_is_decided_in_this_method": false, "net_moment_μB_per_formula_unit": 6.97, "magnetisation_T": 0.49, "site_moments_μB": {"Np": 3.48, "Se1": -0.18, "Se2": -0.06}, "spin_polarisation_at_fermi_level_percent": 84, "with_spin_orbit": {"sizes_of_spin_moments_μB": {"Np": 3.26, "Se": 0.1}, "net_spin_moment_μB_per_formula_unit": 6.42}, "without_it_on_the_same_k_points": {"sizes_of_spin_moments_μB": {"Np": 3.46, "Se": 0.1}, "net_spin_moment_μB_per_formula_unit": 6.78}, "list_of_orders": [{"order": "spins opposed in half of the Np–Np pairs at 4.46 Å, half at 5.07 Å, all at 5.43 Å and all at 5.50 Å", "energy_meV_per_magnetic_atom": -71}, {"order": "spins opposed in half of the Np–Np pairs at 4.46 Å, half at 5.07 Å, none at 5.43 Å and all at 5.50 Å", "energy_meV_per_magnetic_atom": -68}, {"order": "parallel spins", "energy_meV_per_magnetic_atom": 0}, {"order": "spins opposed in none of the Np–Np pairs at 4.46 Å, all at 5.07 Å, all at 5.43 Å and none at 5.50 Å", "energy_meV_per_magnetic_atom": 13.7}, {"order": "spins opposed in all of the Np–Np pairs at 4.46 Å, none at 5.07 Å, all at 5.43 Å and none at 5.50 Å", "energy_meV_per_magnetic_atom": 103}]}, "ground_state": {"method": "r²SCAN", "program": "dft", "energy_above_hull_meV_per_atom": 13}, "notes_on_the_results": {"notes": ["By their coarse meshes of k-points, the list's energies can be several meV off.", "The magnetic order is undecided, since the states that were compared may fill their orbitals differently. The values are for the one that ends lowest.", "This is the lowest state found from eight collinear starts. The list's distances and energies, per Np, are from rougher runs with fewer k-points, on the structure relaxed from parallel spins. With the two compared states relaxed and with the full k-points, the best other state lies 27 meV per Np higher. The list leaves out further states, from +32 up.", "The rougher runs and the final ones disagree by far more than their k-points explain, so they probably reached different fillings of the orbitals. So the differences from parallel spins in the list aren't couplings of the spins, and the order is in doubt."]}}